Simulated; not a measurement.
{"formula": "Ca3La2Y2", "space_group": "Cmmm", "property": "Bader charges", "method": {"name": "r²SCAN, with Bader's analysis of the density", "program": "our DFT code", "known_error": "In our tests on over 100 crystals, our DFT code's and VASP's mean charges of an element differed by 0.01 e in the median, and by about 0.3 e at most, in perchlorates, where our DFT code's match a calculation with all the electrons."}, "notes": ["Sites are numbered by element in the order of the structure's list, and are given only where an element's atoms differ by 0.05 e or more.", "A range is over the atoms of one site, which the magnetic order or its distortion makes unlike.", "A Bader charge is not an oxidation state: in a salt it's usually smaller, and in an alloy it also counts how the atoms share the space.", "Our own script averages the atoms' charges, and gives any maximum of the density on a bond between two like atoms of a non-metal or metalloid to those atoms.", "Electrons between the atoms, as in an electride, count as an atom's unless the density has a maximum there."], "caution": "The crystal's structure or ground state is in some doubt; see the notes after the results.", "structure": {"cell": {"a": 5.776, "b": 25.386, "c": 3.702}, "sites": [["Ca", "2a", 0, 0, 0], ["Ca", "4j", 0, 0.4223, 0.5], ["La", "4j", 0, 0.2809, 0.5], ["Y", "4i", 0, 0.1522, 0]], "relaxed_in": "r²SCAN", "starting_structure": "a calculated one from the Alexandria database"}, "values": {"mean_charges_e": {"Ca": 0.77, "La": -0.5, "Y": -0.66}, "charges_of_unlike_sites_e": {"Ca1": 0.63, "Ca2": {"from": 0.78, "to": 0.88}}, "mean_basin_volumes_Å3": {"Ca": 27.2, "La": 42.9, "Y": 52.0}}, "ground_state": {"method": "r²SCAN", "program": "our DFT code", "energy_above_hull_meV_per_atom": 63, "magnetic_order": "ferrimagnetic", "kind_of_order_is_decided_in_this_method": false}, "notes_on_the_results": {"notes": ["The remaining notes are on the crystal's structure and ground state.", "The magnetic order is undecided, since a rougher run with opposed spins, which are slight within the atomic spheres, ended near or below parallel spins and wasn't followed up. DFT often gives a metal weak moments that the real one lacks, so this one's may not be real.", "In its magnetic order, a distortion shifts atoms by up to 0.03 Å, which is averaged out in the structure that is given."]}, "run_times": {"this_property": ["Our DFT code, r²SCAN single point with Bader charges, with its SCF unconverged (28 atoms, 100 k-points, spin-polarised): 13 min on 16 vCPUs (AMD EPYC).", "Our DFT code, r²SCAN single point with Bader charges (28 atoms, 100 k-points, spin-polarised): 49 min on 32 vCPUs (Intel Xeon).", "Together these used 30 vCPU-hours."]}}